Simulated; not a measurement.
{"material": "amorphous La₀.₈Si₀.₂O₀.₉₇N₀.₄₂ on Si", "family": "amorphous insulators on silicon, germanium and other cubic channels", "design": {"channel": "Si", "host": "La", "guest": "Si", "share": 0.2, "nitrogen": 0.3}, "what": "one cell of amorphous La₀.₈Si₀.₂O₀.₉₇N₀.₄₂", "formula": "La33N17O40Si8", "method": "Quenched from the melt with the learned potential PET-MAD, which also gave the vibrations, and relaxed with its cell in r²SCAN (our DFT code). The gap with vibrations is from one snapshot, so its difference from the gap at rest is noisy. A gap is at Γ. It passes over one filled level for every 20 anions, and up to as many empty ones that are spread over fewer than ten atoms. The optical permittivity is from r²SCAN in VASP.", "check_against_measurements": {"summary": "This method failed its check, against internal photoemission from one group on 12 channels and photoemission from seven groups on silicon. Between channels, a change in the insulator's conduction edge over the channel's valence edge was 0.68 eV off (root mean square), where 0.5 was allowed and predicting no change gives 0.70. A change of insulator was 0.69 eV off for electrons, against 0.64, and 0.87 for holes, against 0.92. Without silica, both were about twice as far off as predicting no change. Against internal photoemission, the conduction edges of insulators other than silica lay 0.5 eV too low on silicon, on average, and 0.5 eV too high on germanium. Barriers for holes were 0.7 eV too high on average, and Al₂O₃'s and HfO₂'s on silicon 0.9 to 2.3 eV too high. Nine of the alloy channels weren't compared, SiGe among them. The channel's gap, which the barrier for electrons subtracts, is unchecked, as are the density, the permittivity and the bonds.", "properties": {}}, "caveats": ["By our own rule, a cell is partly crystallised if its cations' strongest Bragg peak is over half a perfect crystal's. Glassy ones have 0.15 to 0.4 of it, and some lie between.", "The hybrid's gaps of these glasses can miss those of real films by about 2 eV either way. Silica's is 9.9 eV against a measured 8.9 (Afanas'ev and Stesmans, 2000)."], "quench_ps": 14.1, "partly_crystallised": false, "density_g_cm3": 5.716, "optical_permittivity_zz": 4.644, "gap_ev": {"r2scan": 2.671, "hse06": 3.449, "dielectric_dependent_pbe0": 3.925, "dielectric_dependent_pbe0_with_vibrations": 3.586}, "cations": {"La": {"anions_around": 6.303, "median_bond_angstrom": 2.502}, "Si": {"anions_around": 4.0, "median_bond_angstrom": 1.688}}, "largest_force_left_ev_angstrom": 0.052, "structure_from_learned_potential": {"lattice_angstrom": [[11.838, 0.0, 0.0], [0.0, 11.838, 0.0], [0.0, 0.0, 11.838]], "sites_fractional": [["O", 0.5684, 0.9661, 0.3688], ["N", 0.9619, 0.491, 0.7289], ["O", 0.406, 0.6305, 0.079], ["N", 0.8995, 0.236, 0.8667], ["La", 0.1006, 0.3665, 0.1947], ["Si", 0.7556, 0.2698, 0.8725], ["O", 0.9016, 0.7727, 0.2826], ["La", 0.1367, 0.5841, 0.6739], ["La", 0.1967, 0.6597, 0.0057], ["O", 0.8572, 0.5389, 0.4747], ["O", 0.0495, 0.001, 0.0794], ["La", 0.9162, 0.7578, 0.4943], ["O", 0.3286, 0.8046, 0.423], ["O", 0.2497, 0.3816, 0.3895], ["O", 0.2939, 0.7488, 0.6469], ["La", 0.7887, 0.5679, 0.7164], ["Si", 0.1855, 0.3556, 0.5113], ["O", 0.0981, 0.5041, 0.0527], ["La", 0.7867, 0.3104, 0.2109], ["La", 0.3006, 0.0288, 0.3962], ["N", 0.1766, 0.1885, 0.089], ["O", 0.908, 0.3426, 0.3911], ["La", 0.832, 0.0002, 0.6734], ["N", 0.0268, 0.5319, 0.3076], ["La", 0.2865, 0.9905, 0.0309], ["La", 0.4517, 0.3517, 0.3989], ["La", 0.5817, 0.0897, 0.5143], ["N", 0.3588, 0.9573, 0.212], ["La", 0.8317, 0.0833, 0.0379], ["O", 0.2425, 0.0582, 0.8298], ["O", 0.6518, 0.3638, 0.3569], ["Si", 0.0788, 0.1108, 0.1652], ["Si", 0.2679, 0.3847, 0.7734], ["La", 0.9161, 0.7817, 0.8882], ["La", 0.9149, 0.6052, 0.1546], ["La", 0.0718, 0.8479, 0.2251], ["Si", 0.238, 0.7997, 0.5292], ["N", 0.6987, 0.3792, 0.7953], ["La", 0.4564, 0.7157, 0.8947], ["N", 0.3873, 0.3049, 0.8096], ["O", 0.731, 0.5262, 0.1841], ["La", 0.2066, 0.5902, 0.3619], ["La", 0.5325, 0.0586, 0.8263], ["La", 0.6641, 0.5751, 0.3631], ["La", 0.9913, 0.3072, 0.669], ["N", 0.297, 0.8239, 0.9237], ["O", 0.4612, 0.5475, 0.2815], ["O", 0.7324, 0.2991, 0.0108], ["O", 0.2195, 0.7203, 0.2106], ["O", 0.6956, 0.7528, 0.4354], ["O", 0.2791, 0.5148, 0.8258], ["N", 0.8757, 0.9598, 0.4684], ["N", 0.2768, 0.3956, 0.6223], ["O", 0.9872, 0.9621, 0.8166], ["N", 0.1412, 0.2171, 0.5269], ["La", 0.6691, 0.5036, 0.9966], ["La", 0.2829, 0.1681, 0.6695], ["O", 0.1228, 0.0462, 0.2853], ["O", 0.4983, 0.4246, 0.0844], ["La", 0.1842, 0.8762, 0.7655], ["O", 0.6004, 0.8663, 0.1572], ["N", 0.6307, 0.9726, 0.6713], ["N", 0.1235, 0.7169, 0.4985], ["O", 0.6987, 0.1386, 0.8661], ["Si", 0.968, 0.4683, 0.4222], ["Si", 0.6455, 0.8398, 0.0297], ["O", 0.7233, 0.0963, 0.1916], ["O", 0.0894, 0.7116, 0.8278], ["O", 0.2021, 0.9323, 0.5554], ["O", 0.8413, 0.5879, 0.9334], ["O", 0.8441, 0.1867, 0.5809], ["O", 0.6316, 0.5209, 0.5538], ["O", 0.0231, 0.7508, 0.0619], ["N", 0.8132, 0.7725, 0.6791], ["O", 0.5715, 0.6279, 0.7624], ["O", 0.2973, 0.4464, 0.1628], ["La", 0.9738, 0.1317, 0.4171], ["La", 0.0737, 0.139, 0.9003], ["O", 0.4403, 0.1212, 0.0118], ["N", 0.0743, 0.4483, 0.5185], ["Si", 0.4166, 0.5129, 0.1526], ["N", 0.9579, 0.1776, 0.2007], ["La", 0.9767, 0.4307, 0.9219], ["O", 0.633, 0.7058, 0.0058], ["La", 0.5245, 0.0736, 0.1942], ["La", 0.5135, 0.4343, 0.7056], ["La", 0.3474, 0.2943, 0.0053], ["La", 0.7395, 0.3493, 0.5303], ["N", 0.1481, 0.3109, 0.8139], ["O", 0.7735, 0.8897, 0.0135], ["O", 0.5496, 0.2895, 0.5623], ["O", 0.5571, 0.8971, 0.9378], ["La", 0.6208, 0.7801, 0.6189], ["O", 0.441, 0.1741, 0.3443], ["O", 0.9201, 0.4062, 0.1199], ["La", 0.7482, 0.9078, 0.3128], ["La", 0.4215, 0.7837, 0.2457], ["O", 0.4073, 0.0662, 0.5721]]}, "structure_after_r2scan": {"lattice_angstrom": [[11.652, 0.054, -0.088], [0.054, 12.177, -0.021], [-0.088, -0.021, 11.645]], "sites_fractional": [["O", 0.5696, 0.9594, 0.3962], ["N", 0.9049, 0.4706, 0.7198], ["O", 0.4337, 0.6166, 0.0779], ["N", 0.8813, 0.2162, 0.8762], ["La", 0.0908, 0.3704, 0.1942], ["Si", 0.7372, 0.2528, 0.8901], ["O", 0.9274, 0.7838, 0.2866], ["La", 0.1138, 0.5584, 0.6892], ["La", 0.2033, 0.6356, 0.0068], ["O", 0.8561, 0.5485, 0.4506], ["O", 0.0726, 0.0044, 0.0808], ["La", 0.9364, 0.755, 0.5002], ["O", 0.3624, 0.806, 0.4307], ["O", 0.2423, 0.3718, 0.3881], ["O", 0.3677, 0.7826, 0.6562], ["La", 0.7577, 0.5996, 0.7194], ["Si", 0.1757, 0.3497, 0.5124], ["O", 0.0735, 0.5018, 0.0431], ["La", 0.7751, 0.305, 0.1991], ["La", 0.3283, 0.0249, 0.3819], ["N", 0.1915, 0.1922, 0.0891], ["O", 0.9121, 0.3496, 0.3782], ["La", 0.8364, 0.9789, 0.6726], ["N", 0.0424, 0.5352, 0.3078], ["La", 0.308, 0.9829, 0.0116], ["La", 0.4514, 0.3418, 0.3675], ["La", 0.6088, 0.118, 0.5118], ["N", 0.3678, 0.9463, 0.2008], ["La", 0.8531, 0.0682, 0.05], ["O", 0.2307, 0.0392, 0.8204], ["O", 0.6605, 0.3806, 0.3418], ["Si", 0.0988, 0.1145, 0.1666], ["Si", 0.2546, 0.3629, 0.7719], ["La", 0.9147, 0.7772, 0.8957], ["La", 0.9157, 0.6162, 0.1647], ["La", 0.0994, 0.8491, 0.2167], ["Si", 0.2764, 0.8028, 0.5436], ["N", 0.6467, 0.2629, 0.774], ["La", 0.4575, 0.7377, 0.8441], ["N", 0.3709, 0.2785, 0.8106], ["O", 0.7147, 0.6016, 0.1902], ["La", 0.2216, 0.5843, 0.3772], ["La", 0.5371, 0.1076, 0.8264], ["La", 0.6552, 0.5835, 0.3715], ["La", 0.9658, 0.2948, 0.6707], ["N", 0.2955, 0.805, 0.9219], ["O", 0.4397, 0.5521, 0.2989], ["O", 0.7335, 0.363, 0.9764], ["O", 0.2372, 0.7113, 0.2193], ["O", 0.692, 0.7567, 0.4361], ["O", 0.2611, 0.4873, 0.8337], ["N", 0.8872, 0.9488, 0.4758], ["N", 0.2707, 0.3828, 0.6238], ["O", 0.9901, 0.9556, 0.8288], ["N", 0.1188, 0.2191, 0.5264], ["La", 0.6411, 0.5427, 0.011], ["La", 0.2669, 0.1467, 0.6556], ["O", 0.137, 0.0526, 0.2899], ["O", 0.4993, 0.4108, 0.1296], ["La", 0.1683, 0.8612, 0.7655], ["O", 0.6115, 0.8619, 0.154], ["N", 0.6288, 0.9872, 0.6629], ["N", 0.167, 0.7096, 0.5407], ["O", 0.6841, 0.1529, 0.9768], ["Si", 0.9689, 0.4719, 0.4137], ["Si", 0.6388, 0.857, 0.0158], ["O", 0.7457, 0.0845, 0.2219], ["O", 0.0872, 0.6928, 0.8293], ["O", 0.2287, 0.9303, 0.5615], ["O", 0.829, 0.5967, 0.9398], ["O", 0.8228, 0.1846, 0.5497], ["O", 0.6359, 0.5214, 0.5748], ["O", 0.035, 0.7475, 0.0652], ["N", 0.8514, 0.7744, 0.6847], ["O", 0.5616, 0.5604, 0.8199], ["O", 0.2846, 0.4653, 0.1539], ["La", 0.9679, 0.1307, 0.4081], ["La", 0.0743, 0.1385, 0.9016], ["O", 0.4395, 0.1339, 0.0136], ["N", 0.0668, 0.4472, 0.5217], ["Si", 0.4141, 0.5128, 0.1638], ["N", 0.9729, 0.1831, 0.1908], ["La", 0.9335, 0.4274, 0.9267], ["O", 0.6282, 0.7366, 0.9599], ["La", 0.5466, 0.0624, 0.1685], ["La", 0.5059, 0.4015, 0.7089], ["La", 0.3463, 0.2967, 0.0153], ["La", 0.7451, 0.3669, 0.5235], ["N", 0.1255, 0.3024, 0.8041], ["O", 0.771, 0.8989, 0.0018], ["O", 0.5478, 0.3063, 0.5325], ["O", 0.5384, 0.9319, 0.9525], ["La", 0.5564, 0.8448, 0.5543], ["O", 0.4644, 0.1671, 0.3126], ["O", 0.8969, 0.4194, 0.1387], ["La", 0.7592, 0.8981, 0.3178], ["La", 0.4324, 0.7757, 0.2309], ["O", 0.4167, 0.096, 0.553]]}, "run_times": ["r²SCAN and HSE06 on the channel's crystal in our DFT code (8 atoms): 26 s on 16 vCPUs (Intel Xeon).", "melt, quench and vibrations of the glass with PET-MAD, 6 runs (98 atoms): 1,778 to 2,466 s each on 4 vCPUs (AMD EPYC).", "r²SCAN relaxation of the glass in our DFT code, 6 runs (98 atoms): 191 to 949 s each on 16 vCPUs (AMD EPYC, Intel Xeon).", "levels of the glass in our DFT code, once with HSE06 and twice with dielectric-dependent PBE0, 6 runs (98 atoms): 305 to 619 s each on 16 vCPUs (AMD EPYC, Intel Xeon).", "melt and quench of the insulator on the channel with PET-MAD, 10 runs (212 atoms): 501 to 1,401 s each on 16 vCPUs (AMD EPYC, Intel Xeon).", "r²SCAN relaxation of the stack in our DFT code, 10 runs (212 atoms): 204 to 372 s each on 16 vCPUs (AMD EPYC, Intel Xeon)."]}